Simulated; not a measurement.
{"formula": "Sr2Cu4GaGe3", "space_group": "P-4m2", "property": "electric field gradients and quadrupole couplings", "method": {"name": "r²SCAN", "program": "dft", "known_error": "In our tests on 74 crystals, 83 quadrupole couplings of various elements lay typically 10% from the measured ones, and within 25% four times in five, though small ones can be far off."}, "notes": ["The gradients are for atoms at rest. Vzz is the tensor's principal value of largest size. A coupling is the size of eQVzz/h, for the isotope's tabulated quadrupole moment Q (Stone, IAEA, INDC(NDS)-0833, 2021). A site's number counts its element's sites in the structure's order."], "caution": "Some of these results are doubtful; see the notes after them.", "values": {"sites": {"Sr": {"Vzz_1e21_V_per_m2": 2.2, "asymmetry": 0.52, "isotope": "87Sr", "quadrupole_coupling_size_MHz": 16.2, "highest_NQR_line_MHz": 2.65}, "Cu1": {"Vzz_1e21_V_per_m2": 0.38, "asymmetry": 0.0, "Vzz_axis": "along c", "isotope": "63Cu", "quadrupole_coupling_size_MHz": 2.0, "highest_NQR_line_MHz": 1.0}, "Cu2": {"Vzz_1e21_V_per_m2": 0.4, "asymmetry": 0.0, "Vzz_axis": "along c", "isotope": "63Cu", "quadrupole_coupling_size_MHz": 2.11, "highest_NQR_line_MHz": 1.05}, "Cu3": {"Vzz_1e21_V_per_m2": 1.32, "asymmetry": 0.67, "Vzz_axis": "at right angles to c", "isotope": "63Cu", "quadrupole_coupling_size_MHz": 7.0, "highest_NQR_line_MHz": 3.75}, "Ga": {"Vzz_1e21_V_per_m2": -6.25, "asymmetry": 0.0, "isotope": "69Ga", "quadrupole_coupling_size_MHz": 25.8, "highest_NQR_line_MHz": 12.9}, "Ge1": {"Vzz_1e21_V_per_m2": -8.39, "asymmetry": 0.0, "isotope": "73Ge", "quadrupole_coupling_size_MHz": 39.8, "highest_NQR_line_MHz": 6.63}, "Ge2": {"Vzz_1e21_V_per_m2": 2.87, "asymmetry": 0.22, "isotope": "73Ge", "quadrupole_coupling_size_MHz": 13.6, "highest_NQR_line_MHz": 2.26}}}, "structure": {"cell": {"a": 4.233, "c": 10.243}, "sites": [["Sr", "2g", 0, 0.5, 0.2449], ["Cu", "1a", 0, 0, 0], ["Cu", "1b", 0.5, 0.5, 0], ["Cu", "2g", 0, 0.5, 0.6308], ["Ga", "1c", 0.5, 0.5, 0.5], ["Ge", "1d", 0, 0, 0.5], ["Ge", "2g", 0, 0.5, 0.8749]], "relaxed_in": "r²SCAN", "starting_structure": "a calculated one from the Alexandria database"}, "ground_state": {"method": "r²SCAN", "program": "dft", "energy_above_hull_meV_per_atom": 45, "magnetic_order": "none"}, "notes_on_the_results": {"notes": ["At Cu1, a coarser mesh of k-points changes the gradient by 12%.", "At Cu2, a coarser mesh of k-points changes the gradient by 7%.", "At Cu3, a coarser mesh of k-points changes the gradient by 7%.", "By Löwdin's projections, Cu1's d orbitals hold 9.69 electrons, and dxy + dx²−y² − (dxz + dyz)/2 − dz² is +0.01, with z along the axis of Vzz; Cu2's d orbitals hold 9.69 electrons, and dxy + dx²−y² − (dxz + dyz)/2 − dz² is 0.00, with z along the axis of Vzz; Cu3's d orbitals hold 9.69 electrons, and dxy + dx²−y² − (dxz + dyz)/2 − dz² is +0.01, with z along the axis of Vzz. These counts move charge from anions to cations, so they compare only between sites with like neighbours, and to about 0.03 electron. A positive imbalance makes Vzz more positive, but uneven p orbitals, which aren't counted, often outweigh it.", "At Sr, Ga, Ge1 and Ge2, a coarser mesh of k-points may change the gradient by up to a quarter, or by 0.04 × 10²¹ V/m² where it is small."]}, "run_times": {"this_property": ["r²SCAN single point with electric field gradients (10 atoms, 2,250 k-points): 49 s on 16 vCPUs (AMD EPYC).", "r²SCAN single point with electric field gradients (10 atoms, 968 k-points): 80 s on 4 vCPUs (AMD EPYC).", "r²SCAN single point (10 atoms, 486 k-points): 70 s on 4 vCPUs (AMD EPYC).", "Together these used 23 vCPU-minutes."]}}